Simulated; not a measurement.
{"property": "core-level binding energies and their shifts (XPS)", "surface": "hydroxylated monoclinic ZrO₂(-111), with 4.5 bridging OH per nm²", "species": "BuNH2 (butylamine), adsorbed whole. Its N is bonded to 1 Zr of the surface. It donates 1 hydrogen bond. Within the slab 1 Zr–O bond opened.", "structure_from": "r²SCAN+rVV10 in our DFT code relaxed it, after a search with a learned potential. It's the lowest structure found in which the adsorbate stays whole, and its reactions, which may lead lower, weren't searched for. In that functional it lies at -1.56 eV from the clean slab and the free adsorbate.", "series": ["Core levels after adsorption of ammonia and the primary amines, RNH2, on hydroxylated monoclinic ZrO₂(-111), with 4.5 bridging OH per nm², changing the group R", "Core levels after adsorption of butyl compounds, BuX, on hydroxylated monoclinic ZrO₂(-111), with 4.5 bridging OH per nm², changing the head group X", "Core levels after adsorption of BuNH2 on hydroxylated crystalline oxides, changing the oxide"], "slab": "The slab was cut from the bulk crystal, with 3 trilayers, of which the lowest is held. Water was split on it, at places that were sought with the learned potential PET-MAD and ranked in r²SCAN+rVV10. Its back has the same ending, which is held too. Here its cell has 23 H, 78 O, 36 Zr, 4 C and N in all, on 1.33 nm², which makes 0.75 of the added species per nm². Every OH bridges two Zr, whereas half of those on the like face of HfO₂ are terminal, so the two differ in their sites as well as their cation.", "definition": "A binding energy is the energy that takes one electron out of that atom's core shell, with the other electrons relaxed and the nuclei held, as in the main line of an X-ray photoelectron spectrum (XPS). It counts from the clean face's vacuum level, with the substrate's own lines held where they are on the clean face, as spectra are aligned in practice. A measured spectrum counts from the sample's Fermi level, and so lies several eV lower, so it's the distances between the lines here, the substrate's included, that compare with one. A shift is this line less the other, so that a positive one is a higher binding energy. Its initial-state part is the change in the depth of the shell's Kohn–Sham level without a hole, and its final-state part is the rest, which is negative where the hole is better screened. Satellites, multiplets and vibrations are left out.", "method": "Plane-wave PAW DFT in VASP 6.6.1, in r²SCAN, HSE06 and PBEsol, all on that one structure, with a cutoff of 450 eV, real-space projectors, Gaussian smearing of 0.05 eV, the Γ point, and the Coulomb kernel cut off across the vacuum. The PAW files are H, O, Zr_sv, C and N_GW. Each energy is the difference of two self-consistent total energies, with and without the hole (ΔSCF). The hole is spherical and has no spin, and the rest of the core is frozen. The runs have no spin. The electron leaves the slab. Our own classical correction turns the thin slab, with a hole in every cell, into a thick solid with one hole. It treats the hole as a charge in a layered dielectric (after Komsa and Pasquarello, Phys. Rev. Lett. 110, 095505, 2013), whose permittivity is the slab's own answer to a field in r²SCAN. With a hole the bands' fillings are held, with few or no empty bands, so VASP's warnings of too few bands and of their order are expected. The energy is minimised until a step gains under 3 meV, or for at most 16 steps (twice, if those still gain over 30), in PBEsol from the ground state's orbitals, and then in each other functional from the last one's. That aims at the state which grows out of the ground state, though where the hole pulls an empty level down, electrons can drift into it. Charges are Bader's, from critic2, and count the hole's own. They're only a rough guide to a shift, since a hole makes its atom's basin swell, and the border between two atoms of one element moves easily. So a species' gain of Bader electrons overstates what the hole draws from the slab, most of all where its atom is bonded to the surface. A bond here is a distance within about 0.4 Å of the sum of two covalent radii.", "scale": "The calculation gives only differences, so each functional is made to match one measured line of each element, which no shift depends on: N 1s at 405.52 eV in NH3 gas (as given by Jana and Herbert, 2023); C 1s at 290.84 eV in CH4 gas (as given by Wang and Chong, 2025); Zr 3d5/2 at 178.8 eV from the Fermi level in zirconium (as given by the X-Ray Data Booklet), with HSE06 made to match r²SCAN on ZrCl4 gas instead; O 1s at 539.9 eV in H2O gas (as given by Ozaki et al., 2016). ", "known_errors": "Our lab check was on OH, water and small molecules on oxides, half of them on TiO₂. r²SCAN missed 14 measured shifts between two lines of one element in one sample by 0.30 eV on average, or 11% of their mean size (HSE06 by 0.31 eV and PBEsol by 0.29 eV), and by 1.1 at most, and had the right sign in 14 of the 14 of 0.2 eV or more. It missed 4 distances between lines of unlike elements by 0.34 eV on average, or 0.16% (HSE06 by 0.26 eV and PBEsol by 0.53 eV), and by 0.5 at most. That met our own marks. It had no case like this one, with such a species on this sort of substrate, so these values' errors may be larger. A transition metal's own line in a compound is less sure: r²SCAN missed 6 measured shifts of Ti, Cr, Fe and Co between gases by 0.45 eV on average, or 18% (HSE06 by 0.30 eV). The scale of Zr is set in a metallic crystal, and carries over to other materials less well. On such scales r²SCAN's binding energies of gases were off from measurements by -0.1 to +0.1 eV for Sn, -1.2 to -0.3 eV for Ti, -1.1 to -0.3 eV for Cr, +0.3 to +0.4 eV for Fe and +0.2 to +0.9 eV for Co (at most 0.3%), and no other element was tested. A distance between such a line and another element's has that error too, and shifts between like compounds should be surer. On the molecules by which we chose the PAW files, r²SCAN's shifts differed on average from those of all-electron PySCF, whose whole core relaxes, by 0.04 eV for N (1%; 8 molecules; 0.02 eV in the final-state part alone), 0.05 eV for C (1%; 10 molecules; 0.03 eV in the final-state part alone), 0.05 eV for Zr (2%; 4 molecules; 0.05 eV in the final-state part alone) and 0.03 eV for O (2%; 8 molecules; 0.05 eV in the final-state part alone). In tests on a few insulators and semiconductors, a line moved by 0.03 eV on average and 0.16 at most with the holes twice as far apart, at the same coverage (21 holes, in PBEsol); by 0.03 eV on average and 0.10 at most with a thicker slab (9 holes, in PBEsol); by 0.01 eV on average and 0.08 at most with a finer k-mesh (15 holes, in PBEsol); by 0.03 eV on average and 0.13 at most with a cutoff of 600 eV and exact projectors (9 holes, in r²SCAN). Between our thin slabs of one compound, the distance of the substrate's own lines from each other varies by up to about 0.4 eV (0.7 in SrTiO₃). No shift of a surface species from a free molecule was checked against measurements, and such a one also has the error of the face's vacuum level. The lines are for this coverage, and include the field of the species in the other cells. In three PBEsol tests outside metals, a quarter of the coverage moved a line by 0.14 to 0.37 eV, or 14 to 27% of the species' change to the vacuum level. A line also depends on its structure: bonds 0.02 Å shorter moved one molecule's Hf 4f by 0.22 eV.", "substrate": {"about": "Its own lines are of a hole on one atom near the clean slab's middle, which is only 5 Å under its outermost atoms, moved by their initial-state shifts to the mean of that element's atoms there.", "binding_energy_eV": {"Zr 3d5/2": {"r²SCAN": 186.1, "HSE06": 186.12, "PBEsol": 185.78}, "O 1s": {"r²SCAN": 534.66, "HSE06": 534.63, "PBEsol": 534.83}}, "standard_deviation_of_those_atoms'_levels_in_r²SCAN_eV": {"Zr": 0.05, "O": 0.22}, "electronic_permittivity_in_the_slab's_middle_in_r²SCAN": 4.9, "change_of_the_vacuum_level_from_the_clean_face's_in_r²SCAN_eV": -0.3}, "lines": [{"line": "N 1s", "atom": "N1", "which_is": "N in BuNH2, bonded to 2 H and C, and to Zr of the surface", "atoms_like_it_with_itself": 1, "bond_lengths_ang": {"H": [1.02, 1.03], "C": [1.48], "surface Zr": [2.4]}, "hydrogen_bonds": ["donated to O, 1.89 Å from the H"], "height_over_the_clean_face's_outermost_heavy_atom_ang": 1.0, "binding_energy_eV": {"r²SCAN": 404.1, "HSE06": 404.17, "PBEsol": 404.12}, "shifts": [{"from": "free BuNH2's N bonded to 2 H and C", "eV": {"r²SCAN": -0.65, "HSE06": -0.62, "PBEsol": -0.68}, "initial-state_part_in_r²SCAN_eV": 1.1, "final-state_part_in_r²SCAN_eV": -1.75}], "in_r²SCAN": {"bader_charge_without_and_with_the_hole_e": [-1.27, -1.26], "species'_gain_of_bader_electrons_with_the_hole": 0.19, "correction_for_the_hole's_images_already_included_eV": 2.61}}, {"line": "C 1s", "atom": "C2", "which_is": "C in BuNH2, bonded to 2 H, N and C", "atoms_like_it_with_itself": 1, "bond_lengths_ang": {"H": [1.09, 1.1], "N": [1.48], "C": [1.52]}, "height_over_the_clean_face's_outermost_heavy_atom_ang": 1.9, "binding_energy_eV": {"r²SCAN": 290.53, "HSE06": 290.57, "PBEsol": 290.51}, "shifts": [{"from": "free BuNH2's C bonded to 2 H, N and C", "eV": {"r²SCAN": -0.74, "HSE06": -0.72, "PBEsol": -0.79}, "initial-state_part_in_r²SCAN_eV": 0.51, "final-state_part_in_r²SCAN_eV": -1.25}], "in_r²SCAN": {"bader_charge_without_and_with_the_hole_e": [0.4, -0.75], "species'_gain_of_bader_electrons_with_the_hole": 0.13, "correction_for_the_hole's_images_already_included_eV": 2.74}}, {"line": "C 1s", "atom": "C3", "which_is": "C in BuNH2, bonded to 2 H and 2 C", "atoms_like_it_with_itself": 2, "bond_lengths_ang": {"H": [1.1, 1.1], "C": [1.52, 1.53]}, "height_over_the_clean_face's_outermost_heavy_atom_ang": 2.2, "binding_energy_eV": {"r²SCAN": 289.69, "HSE06": 289.72, "PBEsol": 289.7}, "shifts": [{"from": "free BuNH2's C bonded to 2 H and 2 C (the one at 290.58 eV in r²SCAN, 1.52 and 1.52 Å from its heavy neighbours)", "eV": {"r²SCAN": -0.89, "HSE06": -0.89, "PBEsol": -0.95}, "initial-state_part_in_r²SCAN_eV": 0.17, "final-state_part_in_r²SCAN_eV": -1.06}], "in_r²SCAN": {"bader_charge_without_and_with_the_hole_e": [0.04, -1.05], "species'_gain_of_bader_electrons_with_the_hole": 0.08, "correction_for_the_hole's_images_already_included_eV": 2.82}}, {"line": "C 1s", "atom": "C4", "which_is": "C in BuNH2, bonded to 3 H and C", "atoms_like_it_with_itself": 1, "bond_lengths_ang": {"H": [1.09, 1.09, 1.09], "C": [1.52]}, "height_over_the_clean_face's_outermost_heavy_atom_ang": 2.2, "binding_energy_eV": {"r²SCAN": 289.47, "HSE06": 289.49, "PBEsol": 289.45}, "shifts": [{"from": "free BuNH2's C bonded to 3 H and C", "eV": {"r²SCAN": -1.08, "HSE06": -1.07, "PBEsol": -1.14}, "initial-state_part_in_r²SCAN_eV": 0.03, "final-state_part_in_r²SCAN_eV": -1.11}], "in_r²SCAN": {"bader_charge_without_and_with_the_hole_e": [0.07, -1.1], "species'_gain_of_bader_electrons_with_the_hole": 0.07, "correction_for_the_hole's_images_already_included_eV": 2.82}}, {"line": "Zr 3d5/2", "atom": "Zr5", "which_is": "surface Zr bonded to 6 O, and to N of the species", "atoms_like_it_with_itself": 1, "bond_lengths_ang": {"O": [2.06, 2.17, 2.17, 2.19, 2.19, 2.25], "species N": [2.4]}, "height_over_the_clean_face's_outermost_heavy_atom_ang": -1.3, "binding_energy_eV": {"r²SCAN": 186.3, "HSE06": 186.34, "PBEsol": 185.96}, "shifts": [{"from": "the substrate's own line", "eV": {"r²SCAN": 0.2, "HSE06": 0.22, "PBEsol": 0.18}, "initial-state_part_in_r²SCAN_eV": 0.15, "final-state_part_in_r²SCAN_eV": 0.05}], "in_r²SCAN": {"bader_charge_without_and_with_the_hole_e": [2.66, 2.69], "correction_for_the_hole's_images_already_included_eV": 2.3}}, {"line": "O 1s", "atom": "O6", "which_is": "surface O bonded to H and Zr", "atoms_like_it_with_itself": 1, "bond_lengths_ang": {"H": [0.96], "Zr": [2.06]}, "hydrogen_bonds": ["accepted from N, 1.89 Å from the H"], "height_over_the_clean_face's_outermost_heavy_atom_ang": 0.4, "binding_energy_eV": {"r²SCAN": 535.56, "HSE06": 535.51, "PBEsol": 535.63}, "shifts": [{"from": "the substrate's own line", "eV": {"r²SCAN": 0.9, "HSE06": 0.88, "PBEsol": 0.8}, "initial-state_part_in_r²SCAN_eV": -0.16, "final-state_part_in_r²SCAN_eV": 1.06}], "in_r²SCAN": {"bader_charge_without_and_with_the_hole_e": [-1.3, -0.8], "correction_for_the_hole's_images_already_included_eV": 2.45}}], "agreement_of_the_functionals": {"shifts_whose_sign_they_agree_on": 6, "shifts_whose_sign_they_disagree_on": 0, "their_mean_span": "0.07 eV, or 9% of the shifts' mean size"}, "clean_face's_top_atoms'_binding_energies_in_r²SCAN_eV": ["O bonded to H and 2 Zr, 0.0 Å deep: 535.68", "O bonded to H and 2 Zr, 0.3 Å deep: 536.22", "Zr bonded to 7 O, 1.2 Å deep: 186.55", "O bonded to 3 Zr, 1.2 Å deep: 534.07", "Zr bonded to 6 O, 1.7 Å deep: 185.88", "O bonded to 4 Zr, 2.6 Å deep: 534.58", "Zr bonded to 7 O, 2.0 Å deep: 186.24", "O bonded to 3 Zr, 1.8 Å deep: 534.34", "O bonded to 3 Zr, 2.8 Å deep: 534.17"], "structure": {"about": "In Å, with z along the outward normal. The atoms with lines are numbered, and the rest of the species and the slab's nearest atoms follow.", "cell_ang": [[11.97, 0.0, 0.0], [-4.981, 11.115, 0.0], [0.0, 0.0, 24.0]], "atoms": ["N1 0.00 0.00 0.00", "C2 -0.38 1.18 0.81", "C3 0.25 3.61 1.14", "C4 1.37 4.64 1.13", "Zr5 0.64 0.18 -2.31", "O6 -2.39 -1.49 -0.62", "C 0.75 2.19 0.93", "H 2.10 4.45 1.92", "H 1.91 4.63 0.18", "H 0.98 5.65 1.25", "H -0.30 3.67 2.09", "H -0.48 3.85 0.36", "H 1.43 1.90 1.73", "H 1.34 2.16 0.00", "H -0.73 0.87 1.80", "H -1.23 1.65 0.30", "H -0.80 -0.65 -0.05", "H 0.76 -0.51 0.44", "H -3.24 -1.32 -0.20", "O 1.70 -0.60 -3.89", "Zr -2.37 -1.39 -2.68", "O 2.10 1.79 -2.25", "O -0.44 2.04 -1.99", "O -1.16 0.22 -3.56", "O -0.27 -1.80 -2.16", "O 2.40 -0.84 -1.34", "H -3.47 -3.79 -0.87", "H 2.93 -0.22 -0.85", "H 4.48 4.22 -0.64", "O -4.01 -4.45 -1.32", "O -4.38 -1.97 -2.49", "H -3.72 2.13 -0.82", "O -3.49 0.46 -2.57", "O -3.42 2.92 -1.29", "O 0.41 5.51 -2.27", "Zr 0.83 3.57 -2.68", "O 2.83 4.19 -2.74", "O 4.21 -3.96 -1.05", "O -1.98 -3.34 -3.40", "Zr 3.43 -1.64 -3.08", "O 4.94 3.47 -1.03", "Zr -2.26 2.08 -3.02"]}, "run_times": ["the ground state of a slab in VASP, in PBEsol and then r²SCAN and then HSE06, with its answer to a field (142 atoms): 3,132 s on 16 vCPUs (AMD EPYC).", "a core hole of a slab in VASP, in PBEsol and then r²SCAN and then HSE06, 6 runs (142 atoms): 1,939 to 2,967 s each on 16 vCPUs (AMD EPYC, Intel Xeon)."]}